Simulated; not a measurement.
{"material": "amorphous SiO₂/largely crystalline HfO₂ with an oxide layer of Sn", "family": "dipole layers between amorphous silica and largely crystalline hafnia", "design": {"dopant": "Sn", "codopant": null, "share": 50}, "added_cations_1e14_per_cm2": {"Sn": 7.26}, "method": "Learned potentials made this structure. NEP89 quenched the two films, and PET-MAD relaxed them, and then, with every mass set to 25 u, melted the middle of the stack at 5000 K, held it at 3200 K for 4.5 ps, cooled it to 1400 K in 9 ps and then to 100 K, and relaxed it. r²SCAN at 500 eV (PAW, Γ point, dipole correction) then relaxed it for up to 12 steps, towards 0.12 eV/Å. Atoms tagged 0 stayed where the potentials put them, and those tagged 2 moved as one body. The undoped stacks' and crystalline oxides' values were calculated beforehand in the DFT code, with the same PAW files. A threshold shift is the vacuum step of a blank, which is the same stack with a layer of HfO₂, less this stack's.", "check_against_measurements": "This method missed its check: for six elements, differences between mean shifts were 0.32 V off, where 0.25 was allowed and predicting no change gives 0.44. That supports a large change's direction, and not its size. The other quantities are unchecked. No measured shift was compared for Sn.", "limits": "There is no silicon channel, gate metal or fixed charge, and the layer was put at the interface by hand. The potentials have no explicit long-range electrostatics. PET-MAD's energies favour large dipoles more than r²SCAN's do, so it probably exaggerates differences between layers. The slab's free faces can set its gap. The melt's height is fixed by an assumed volume for each oxide, which the added thickness mostly repeats.", "note": "This is one small glass. Its step scatters from glass to glass by 0.6 to 1.2 V, depending on the layer, so only the mean of many is a prediction. A state's shares are as the DFT code divides it among the atoms, and another division would give other shares.", "zero_of_the_shifts": "The blank only adds HfO₂ to HfO₂, which should shift nothing, yet its vacuum step lies 0.26 ± 0.05 V from that of the stack with no layer, for an unknown cause. So the zero of these shifts is unsure by about that much, and those from the blank were mostly more negative than the measured ones. This layer's mean shift is negative from the blank and positive from the stack with no layer, so the calculation doesn't show which way it moves a threshold.", "threshold_shift_of_all_cells_V": {"mean": -0.005, "standard_error": 0.066, "cells": 121, "mean_from_the_stack_with_no_layer": 0.246}, "r2SCAN": {"vacuum_step_hafnia_less_silica_eV": -0.028, "slab_gap_eV": 1.997, "highest_filled_state_shares": {"O": 0.95, "Si": 0.0, "Hf": 0.05, "Sn": 0.0}, "lowest_empty_state_shares": {"O": 0.6, "Si": 0.02, "Hf": 0.02, "Sn": 0.36}, "threshold_shift_V": -0.739, "largest_force_left_eV_per_angstrom": 0.078, "dopants": {"Sn": {"effective_coordination_number": 4.95, "oxygen_bond_angstrom": 2.031, "share_of_its_oxygens_on_Si": 0.52, "share_of_its_oxygens_on_Hf": 0.35}}, "Si_O_Si_bridges": 39, "oxygens_on_one_Si": 17, "O_O_bonds": 0}, "structure_from_the_learned_potentials": {"cell_angstrom": [10.5, 10.5, 29.0], "elements": "O Si Si O O Si Si O O Si O O O O O O Si Si O O O O O Si O O O O O Si O O Si Si Si O O O O O Si O Si O O Si O Si O O O O O O Si Si Si O Si O Si O O O O O Si Si Si O O O O O Hf O O O O O Hf O Hf O Hf O O O O Hf O O O O O Hf O Hf Hf O Hf O O Hf Hf O O O O Hf O O Hf O O Hf Hf O Hf Hf O Hf Hf O O O Hf O O O O Hf O Hf O O Hf Hf O O O O O O O O Sn O Sn O O Sn O O O O O O Sn Sn O O Sn O Sn O O Sn", "tags": "100010010110110111110011000011111010011100101100100110011100101100100111222212212121221211222221122221211212112212211212111111212112211222111111111111111111111111111111", "positions_angstrom": [[1.363, 6.541, 10.261], [0.858, 0.258, 6.425], [0.683, 7.931, 6.077], [0.767, 7.976, 7.708], [2.724, 6.626, 14.772], [5.648, 7.048, 6.332], [1.409, 3.101, 6.49], [5.475, 8.426, 11.766], [6.904, 7.275, 5.28], [2.063, 6.394, 13.321], [9.48, 0.529, 11.994], [8.52, 2.298, 7.953], [8.462, 8.178, 19.773], [6.916, 0.039, 11.656], [2.857, 6.079, 7.797], [2.706, 5.078, 12.6], [3.01, 0.77, 11.566], [4.041, 10.007, 15.524], [9.048, 7.113, 11.552], [4.823, 3.049, 11.591], [10.346, 3.455, 6.232], [1.143, 9.414, 5.543], [0.442, 6.21, 13.319], [0.127, 0.262, 10.919], [4.306, 6.373, 5.676], [8.108, 4.556, 6.731], [7.948, 8.412, 7.364], [8.141, 2.042, 5.48], [0.328, 1.58, 9.997], [7.331, 2.457, 9.129], [5.238, 5.924, 12.619], [2.232, 8.888, 9.757], [5.288, 6.887, 11.355], [8.178, 8.204, 5.744], [5.75, 9.746, 10.9], [1.36, 10.481, 7.948], [1.685, 6.778, 5.549], [1.479, 3.903, 10.425], [6.231, 9.479, 9.36], [1.569, 0.044, 11.641], [8.206, 0.493, 6.033], [6.148, 6.028, 7.48], [8.007, 1.211, 11.845], [6.993, 0.261, 7.128], [10.165, 8.653, 13.498], [4.594, 2.737, 10.051], [1.627, 2.932, 8.077], [8.802, 3.104, 6.556], [10.247, 9.56, 9.877], [5.395, 8.51, 7.061], [6.852, 3.969, 8.982], [8.07, 2.114, 10.514], [3.881, 6.832, 10.442], [9.749, 0.4, 6.547], [2.838, 5.842, 6.203], [1.529, 2.545, 9.626], [8.052, 6.043, 10.772], [7.831, 4.9, 11.931], [6.639, 9.308, 7.797], [1.596, 1.596, 5.857], [9.643, 7.163, 13.096], [2.412, 4.269, 5.918], [4.32, 10.491, 11.112], [5.773, 1.825, 9.348], [9.667, 7.594, 5.554], [8.064, 9.692, 5.038], [2.399, 7.644, 10.775], [0.899, 9.18, 8.798], [7.376, 5.182, 8.049], [8.471, 5.801, 9.171], [6.547, 6.599, 10.409], [4.108, 3.959, 9.156], [4.589, 6.592, 22.15], [4.259, 8.341, 23.961], [3.11, 10.092, 23.535], [7.068, 4.842, 23.915], [7.915, 9.753, 14.967], [9.512, 8.344, 23.958], [7.11, 10.095, 21.955], [3.572, 10.062, 18.482], [0.446, 1.342, 22.429], [0.726, 3.127, 18.364], [5.703, 4.841, 22.436], [0.517, 6.599, 18.428], [3.113, 3.091, 23.533], [1.815, 4.847, 23.911], [3.263, 1.679, 19.568], [7.116, 6.586, 21.953], [8.691, 3.058, 18.305], [7.413, 10.063, 19.821], [4.586, 3.092, 22.142], [4.585, 10.094, 22.151], [9.837, 6.595, 22.145], [1.814, 1.342, 23.901], [9.511, 4.847, 23.962], [2.102, 10.087, 19.83], [3.139, 4.862, 19.7], [8.366, 6.592, 23.538], [5.701, 1.344, 22.44], [9.509, 1.338, 23.957], [8.364, 3.093, 23.543], [6.069, 10.079, 18.329], [1.861, 3.096, 21.949], [2.091, 3.253, 19.879], [4.141, 6.609, 16.139], [7.116, 3.092, 21.957], [8.513, 4.843, 20.155], [9.837, 3.096, 22.153], [0.731, 1.295, 20.309], [9.908, 1.392, 18.75], [9.831, 10.092, 22.14], [7.07, 8.341, 23.907], [9.9, 4.767, 18.733], [1.861, 10.089, 21.948], [1.865, 6.591, 21.948], [7.222, 3.133, 19.843], [7.199, 6.472, 19.733], [4.255, 1.346, 23.961], [4.691, 8.418, 18.639], [3.113, 6.591, 23.536], [0.665, 4.859, 20.344], [6.084, 3.675, 16.349], [2.154, 6.588, 19.733], [5.066, 10.326, 14.293], [5.571, 3.755, 14.226], [5.856, 3.033, 18.288], [0.452, 4.846, 22.434], [4.47, 4.733, 16.533], [1.818, 8.344, 23.905], [8.476, 1.361, 20.17], [0.732, 8.449, 20.266], [8.364, 10.091, 23.537], [7.067, 1.346, 23.916], [4.845, 1.202, 18.399], [5.986, 8.277, 20.281], [4.257, 4.838, 23.956], [0.45, 8.345, 22.43], [5.699, 8.343, 22.437], [6.193, 7.071, 17.883], [5.941, 1.317, 20.243], [6.033, 4.868, 20.303], [8.823, 10.222, 18.292], [0.189, 0.856, 15.451], [3.342, 6.985, 17.971], [8.425, 6.721, 14.12], [3.816, 0.971, 16.349], [2.646, 5.236, 9.527], [3.001, 1.795, 10.153], [3.794, 3.589, 13.286], [6.445, 1.726, 16.195], [2.539, 3.223, 14.857], [2.108, 1.34, 15.037], [7.627, 1.906, 13.243], [2.394, 7.745, 12.381], [0.796, 10.107, 18.26], [2.541, 9.897, 14.858], [9.428, 8.115, 16.526], [3.253, 8.278, 20.151], [10.041, 8.448, 18.539], [9.833, 9.596, 15.179], [7.593, 4.792, 15.64], [3.045, 1.62, 12.936], [6.862, 5.348, 13.687], [4.501, 8.728, 16.38], [6.759, 0.736, 14.581], [6.008, 6.743, 15.133], [8.45, 6.028, 17.967], [7.681, 6.84, 16.292]]}, "structure_after_r2SCAN": {"cell_angstrom": [10.5, 10.5, 29.0], "elements": "O Si Si O O Si Si O O Si O O O O O O Si Si O O O O O Si O O O O O Si O O Si Si Si O O O O O Si O Si O O Si O Si O O O O O O Si Si Si O Si O Si O O O O O Si Si Si O O O O O Hf O O O O O Hf O Hf O Hf O O O O Hf O O O O O Hf O Hf Hf O Hf O O Hf Hf O O O O Hf O O Hf O O Hf Hf O Hf Hf O Hf Hf O O O Hf O O O O Hf O Hf O O Hf Hf O O O O O O O O Sn O Sn O O Sn O O O O O O Sn Sn O O Sn O Sn O O Sn", "tags": "100010010110110111110011000011111010011100101100100110011100101100100111222212212121221211222221122221211212112212211212111111212112211222111111111111111111111111111111", "positions_angstrom": [[1.472, 6.588, 10.22], [0.858, 0.258, 6.425], [0.683, 7.931, 6.077], [0.767, 7.976, 7.708], [2.946, 6.545, 14.543], [5.648, 7.048, 6.332], [1.409, 3.101, 6.49], [5.545, 8.414, 11.718], [6.904, 7.275, 5.28], [2.24, 6.414, 13.115], [9.522, 0.572, 11.986], [8.52, 2.298, 7.953], [8.864, 8.29, 19.298], [6.967, 0.05, 11.65], [2.857, 6.079, 7.797], [2.857, 5.123, 12.306], [3.056, 0.777, 11.5], [4.018, 10.048, 15.155], [9.252, 7.155, 11.324], [4.91, 3.018, 11.457], [10.346, 3.455, 6.232], [1.143, 9.414, 5.543], [0.622, 6.288, 13.134], [0.163, 0.254, 10.921], [4.306, 6.373, 5.676], [8.108, 4.556, 6.731], [7.948, 8.412, 7.364], [8.141, 2.042, 5.48], [0.343, 1.57, 9.989], [7.335, 2.457, 9.108], [5.375, 5.851, 12.359], [2.289, 8.934, 9.675], [5.412, 6.91, 11.18], [8.178, 8.204, 5.744], [5.798, 9.761, 10.896], [1.36, 10.481, 7.948], [1.685, 6.778, 5.549], [1.478, 3.902, 10.4], [6.273, 9.496, 9.356], [1.622, 0.047, 11.595], [8.206, 0.493, 6.033], [6.148, 6.028, 7.48], [8.05, 1.24, 11.831], [6.993, 0.261, 7.128], [10.337, 8.775, 13.178], [4.618, 2.711, 9.936], [1.627, 2.932, 8.077], [8.802, 3.104, 6.556], [10.266, 9.549, 9.889], [5.395, 8.51, 7.061], [6.852, 3.969, 8.982], [8.065, 2.122, 10.492], [4.02, 6.885, 10.254], [9.749, 0.4, 6.547], [2.838, 5.842, 6.203], [1.532, 2.539, 9.614], [8.214, 6.108, 10.616], [8.001, 4.94, 11.734], [6.639, 9.308, 7.797], [1.596, 1.596, 5.857], [9.85, 7.26, 12.857], [2.412, 4.269, 5.918], [4.361, 10.493, 11.045], [5.79, 1.801, 9.228], [9.667, 7.594, 5.554], [8.064, 9.692, 5.038], [2.554, 7.686, 10.649], [0.899, 9.18, 8.798], [7.376, 5.182, 8.049], [8.574, 5.777, 9.038], [6.722, 6.719, 10.272], [4.116, 3.944, 9.068], [5.001, 6.711, 21.705], [4.671, 8.46, 23.516], [3.523, 10.211, 23.09], [7.48, 4.961, 23.47], [8.078, 9.757, 14.768], [9.924, 8.464, 23.513], [7.523, 10.214, 21.51], [4.019, 10.191, 18.115], [0.859, 1.461, 21.984], [1.135, 3.248, 17.883], [6.116, 4.96, 21.991], [0.895, 6.721, 17.978], [3.526, 3.211, 23.088], [2.228, 4.966, 23.466], [3.668, 1.816, 19.12], [7.529, 6.705, 21.508], [9.08, 3.179, 17.833], [7.826, 10.172, 19.372], [4.999, 3.211, 21.697], [4.997, 10.214, 21.705], [10.25, 6.715, 21.7], [2.226, 1.461, 23.456], [9.923, 4.966, 23.516], [2.504, 10.233, 19.403], [3.542, 4.981, 19.314], [8.779, 6.711, 23.093], [6.114, 1.463, 21.995], [9.921, 1.457, 23.512], [8.777, 3.212, 23.098], [6.491, 10.136, 17.874], [2.273, 3.215, 21.504], [2.495, 3.372, 19.432], [4.437, 6.677, 15.823], [7.529, 3.212, 21.512], [8.944, 4.964, 19.704], [10.249, 3.215, 21.708], [1.133, 1.42, 19.844], [10.316, 1.524, 18.28], [10.243, 10.211, 21.695], [7.482, 8.461, 23.462], [10.311, 4.89, 18.258], [2.273, 10.208, 21.503], [2.278, 6.711, 21.503], [7.673, 3.269, 19.426], [7.6, 6.582, 19.316], [4.668, 1.466, 23.516], [5.062, 8.525, 18.267], [3.525, 6.71, 23.091], [1.06, 4.977, 19.879], [6.364, 3.748, 16.062], [2.53, 6.691, 19.336], [5.074, 10.384, 13.93], [5.748, 3.768, 13.972], [6.246, 3.187, 17.975], [0.864, 4.965, 21.989], [4.788, 4.806, 16.24], [2.23, 8.463, 23.46], [8.893, 1.478, 19.699], [1.121, 8.581, 19.82], [8.777, 10.21, 23.092], [7.48, 1.465, 23.471], [5.294, 1.296, 18.003], [6.397, 8.381, 19.848], [4.67, 4.957, 23.511], [0.863, 8.465, 21.985], [6.112, 8.462, 21.992], [6.528, 7.19, 17.42], [6.363, 1.381, 19.788], [6.455, 5.007, 19.862], [9.243, 10.337, 17.825], [0.267, 1.041, 15.208], [3.716, 7.061, 17.634], [8.622, 6.83, 13.846], [3.834, 1.008, 15.975], [2.686, 5.216, 9.534], [3.026, 1.788, 10.078], [3.935, 3.671, 13.131], [6.378, 1.718, 15.999], [2.644, 3.387, 14.662], [2.192, 1.492, 14.836], [7.688, 1.918, 13.236], [2.608, 7.795, 12.248], [1.233, 10.218, 17.798], [2.507, 9.982, 14.52], [9.788, 8.188, 16.132], [3.632, 8.402, 19.752], [10.463, 8.575, 18.105], [10.04, 9.734, 14.872], [7.852, 4.836, 15.263], [3.076, 1.717, 12.801], [7.022, 5.374, 13.441], [4.625, 8.81, 15.971], [6.782, 0.634, 14.447], [6.252, 6.825, 14.766], [8.784, 6.099, 17.514], [7.978, 6.951, 15.9]]}, "run_times": ["melt and quench of 2 cells with the learned potential PET-MAD, 64 runs (168 atoms): 2,210 to 6,397 s each on 4 vCPUs (AMD EPYC, Intel Xeon).", "r²SCAN relaxation, 126 runs (168 atoms): 108 to 1,826 s each on 16 vCPUs (AMD EPYC, Intel Xeon).", "HSE06 single point, 4 runs (168 atoms): 455 to 894 s each on 16 vCPUs (AMD EPYC, Intel Xeon)."]}